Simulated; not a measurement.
{"formula": "ZrNbCr4", "space_group": "F-43m", "property": "optical response and colour of a metal", "method": {"name": "r²SCAN", "program": "dft", "known_error": "In our tests on 21 metals, its reflectance near 633 nm missed the measured one by 4 percentage points in the median, but by 19 to 28 in copper, TiN and AuAl₂, and in an earlier test by 38 in VN."}, "notes": ["The spectrum is that of independent particles, without local fields or spin–orbit coupling. The free electrons' damping isn't calculated, but taken as 0.1 eV. The transitions between bands are smeared by 0.1 eV, and their lifetimes, which would smooth peaks and dips, are left out.", "A reflectance is a flat surface's at normal incidence, and the colour is that of its mirror reflection in daylight. They and ε are means over polarisations. The film is free-standing and has that mean ε, and the sunlight is AM1.5G. The sphere is far smaller than the wavelength, and a value for a range is a mean over photon energy.", "The lowest plasmon is taken as the first energy at which ε₁ rises through zero with an ε₂ under 2, or under 5 if that zero is sharp. The strongest peak of energy loss can lie far higher. Over 8 eV ε₁ often grazes zero, so the plasmon can be many eV wide, and another zero could have counted. Its energy hasn't been tested against measurement.", "The remaining notes are on the crystal's structure and ground state.", "r²SCAN puts the magnetic metals Cr, Fe and Co too low in energy beside many of their compounds, so one that has been made can seem unstable, most of all where that element is among its competing phases."], "values": {"unscreened_plasma_energy_of_free_electrons_eV": 4.39, "lowest_plasmon_eV": 10.38, "interband_onset_eV": null, "reflectance_percent": {"450 nm": 61, "550 nm": 68, "633 nm": 66, "650 nm": 66}, "permittivity_at_633_nm": {"ε1": 3.4, "ε2": 49}, "interband_ε2": {"0.5 eV": 17, "0.75 eV": 30, "1 eV": 34, "1.25 eV": 40, "1.5 eV": 46, "2 eV": 48, "3 eV": 24, "5 eV": 12}, "colour_CIELAB": {"L*": 85, "a*": -3, "b*": 5, "C*": 5}, "sunlight_absorbed_by_an_opaque_piece_percent": 37, "daylight_through_a_10_nm_film_percent": 9, "absorption_of_a_small_sphere_in_water_um2_per_um3": {"400 to 700 nm": 8.5, "700 to 1350 nm": 2.3}, "mean_interband_ε2_from_800_to_2500_nm": 35}, "structure": {"cell": {"a": 7.008}, "sites": [["Zr", "4a", 0, 0, 0], ["Nb", "4c", 0.25, 0.25, 0.25], ["Cr", "16e", 0.6247, 0.6247, 0.6247]], "relaxed_in": "r²SCAN", "starting_structure": "a calculated one from the Alexandria database"}, "ground_state": {"method": "r²SCAN", "program": "dft", "energy_above_hull_meV_per_atom": 156, "magnetic_order": "none"}, "notes_on_the_results": {"notes": ["The mean ε₁ first rises through zero at 0.56 eV, but with an ε₂ of 32 that is too damped to count as a plasmon. The lowest zero that is sharp, or has little loss, is the plasmon at 10.38 eV.", "Up to 8 eV, the mean ε₂ of the transitions between bands has a local peak of 54 at 1.7 eV. It is already over 1 at 0.3 eV, the lowest energy that is looked at, so no onset is given. A clear window, in which it stays under 1 just above the plasmon, is looked for only where the plasmon lies under 5 eV.", "Between 0.5 and 5 eV, a small sphere of it in water absorbs with its most prominent peak at 4.88 eV, where its cross-section for each volume is 51 μm² per μm³ and ε is −4.9 + 10i. The sphere's plasmon needs ε₁ near −3.5 and a small ε₂."]}, "run_times": {"this_property": ["r²SCAN single point with independent-particle optics (6 atoms, 9×9×9 k-mesh, 100 bands, k·p interpolation between the k-points): 35 s on 4 vCPUs (AMD EPYC)."]}}